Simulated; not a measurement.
{"series": "Ions by the loss of X from In(OEt)X2, in the gas", "what_changes": "the ligand X", "about": "These values are gathered from the members' own records, and the series may have further members that aren't given here. A pair of members is compared in the methods that have both. The methods disagree on it if two put it in opposite orders, each by more than any stated margin, and it's otherwise too close to tell if one is within that margin. Signs are counted likewise. A percentage is null where the mean size is within the margin. Agreement between methods doesn't show that they're right.", "quantities": [{"quantity": "the threshold at 0 K of dissociative attachment, with the electron on what is lost, in eV", "methods_and_checks": ["A threshold is the least energy that an electron has to bring for the parts at rest, with no barrier or resonance calculated, and a negative one means that the step gives out energy. Single points in PySCF, in a triple-zeta basis with diffuse functions (quadruple zeta for CCSD(T)), on ωB97X-D3(BJ) structures, with a shared spin–orbit shift and, unless the value is vertical, zero-point energy. A member may never have been made. Each ion has the lowest form that any start reached. Other isomers weren't searched for, and may lie lower. Thresholds of attachment aren't checked against measurements."], "members": [{"member": "e⁻ + InH2(OEt) → InH(OEt) + H⁻ (X = H)", "ωB97M-V": 2.22, "PBE0-D3(BJ)": 2.22, "r²SCAN-D4": 2.12, "B2GP-PLYP-D3(BJ)": 2.34, "CCSD(T)": 2.24}, {"member": "e⁻ + InCl2(OEt) → InCl(OEt) + Cl⁻ (X = Cl)", "ωB97M-V": 0.16, "PBE0-D3(BJ)": 0.11, "r²SCAN-D4": 0.04, "B2GP-PLYP-D3(BJ)": 0.14, "CCSD(T)": 0.22}], "agreement": {"margin": 0.05, "all methods": {"on_each_member's_sign": {"agree": 1, "disagree": 0, "too_close_to_tell": 1}, "on_each_pair's_order": {"agree": 1, "disagree": 0}}, "PBE0-D3(BJ) against ωB97M-V": {"on_each_member's_sign": {"agree": 2, "disagree": 0}, "on_each_pair's_order": {"agree": 1, "disagree": 0}, "mean_difference": -0.025, "mean_absolute_difference_as_percent_of_the_mean_size": 2.1, "mean_absolute_difference_in_changes_between_members_as_percent_of_their_mean_size": 2.4}, "r²SCAN-D4 against ωB97M-V": {"on_each_member's_sign": {"agree": 1, "disagree": 0, "too_close_to_tell": 1}, "on_each_pair's_order": {"agree": 1, "disagree": 0}, "mean_difference": -0.11, "mean_absolute_difference_as_percent_of_the_mean_size": 9.2, "mean_absolute_difference_in_changes_between_members_as_percent_of_their_mean_size": 1.0}, "B2GP-PLYP-D3(BJ) against ωB97M-V": {"on_each_member's_sign": {"agree": 2, "disagree": 0}, "on_each_pair's_order": {"agree": 1, "disagree": 0}, "mean_difference": 0.05, "mean_absolute_difference_as_percent_of_the_mean_size": 5.9, "mean_absolute_difference_in_changes_between_members_as_percent_of_their_mean_size": 6.8}, "CCSD(T) against ωB97M-V": {"on_each_member's_sign": {"agree": 2, "disagree": 0}, "on_each_pair's_order": {"agree": 1, "disagree": 0}, "mean_difference": 0.04, "mean_absolute_difference_as_percent_of_the_mean_size": 3.4, "mean_absolute_difference_in_changes_between_members_as_percent_of_their_mean_size": 1.9}}}, {"quantity": "the threshold at 0 K of dissociative ionisation, in eV", "methods_and_checks": ["A threshold is the least energy that an electron has to bring for the parts at rest, with no barrier or resonance calculated, and a negative one means that the step gives out energy. Single points in PySCF, in a triple-zeta basis with diffuse functions (quadruple zeta for CCSD(T)), on ωB97X-D3(BJ) structures, with a shared spin–orbit shift and, unless the value is vertical, zero-point energy. A member may never have been made. Each ion has the lowest form that any start reached. Other isomers weren't searched for, and may lie lower. The check that follows covers only the members that are marked as within it. On 16 measured thresholds of dissociative ionisation (of halomethanes, three hydrides and three carbonyls), ωB97M-V is off by a mean of 0.25 eV (2.1%), which passes the limit of 3% that was set beforehand, as do its trends."], "members": [{"member": "e⁻ + InH2(OEt) → InH(OEt)⁺ + H + 2 e⁻ (X = H)", "ωB97M-V": 9.75, "PBE0-D3(BJ)": 9.6, "r²SCAN-D4": 9.66, "B2GP-PLYP-D3(BJ)": 9.61, "CCSD(T)": 9.75}, {"member": "e⁻ + InCl2(OEt) → InCl(OEt)⁺ + Cl + 2 e⁻ (X = Cl)", "note": "In ωB97M-V the form found of InCl(OEt)⁺ lies 0.27 eV above InCl and OEt⁺ (rearranged), so it's at best metastable, and a loose complex of those would be lower.", "ωB97M-V": 11.28, "PBE0-D3(BJ)": 11.19, "r²SCAN-D4": 11.24, "B2GP-PLYP-D3(BJ)": 11.2, "CCSD(T)": 11.28}], "agreement": {"margin": 0.05, "all methods": {"on_each_member's_sign": {"agree": 2, "disagree": 0}, "on_each_pair's_order": {"agree": 1, "disagree": 0}}, "PBE0-D3(BJ) against ωB97M-V": {"on_each_member's_sign": {"agree": 2, "disagree": 0}, "on_each_pair's_order": {"agree": 1, "disagree": 0}, "mean_difference": -0.12, "mean_absolute_difference_as_percent_of_the_mean_size": 1.1, "mean_absolute_difference_in_changes_between_members_as_percent_of_their_mean_size": 3.9}, "r²SCAN-D4 against ωB97M-V": {"on_each_member's_sign": {"agree": 2, "disagree": 0}, "on_each_pair's_order": {"agree": 1, "disagree": 0}, "mean_difference": -0.065, "mean_absolute_difference_as_percent_of_the_mean_size": 0.6, "mean_absolute_difference_in_changes_between_members_as_percent_of_their_mean_size": 3.3}, "B2GP-PLYP-D3(BJ) against ωB97M-V": {"on_each_member's_sign": {"agree": 2, "disagree": 0}, "on_each_pair's_order": {"agree": 1, "disagree": 0}, "mean_difference": -0.11, "mean_absolute_difference_as_percent_of_the_mean_size": 1.0, "mean_absolute_difference_in_changes_between_members_as_percent_of_their_mean_size": 3.9}, "CCSD(T) against ωB97M-V": {"on_each_member's_sign": {"agree": 2, "disagree": 0}, "on_each_pair's_order": {"agree": 1, "disagree": 0}, "mean_difference": 0.0, "mean_absolute_difference_as_percent_of_the_mean_size": 0.0, "mean_absolute_difference_in_changes_between_members_as_percent_of_their_mean_size": 0.0}}}, {"quantity": "the threshold at 0 K of dissociative attachment, with the electron on what remains, in eV", "methods_and_checks": ["A threshold is the least energy that an electron has to bring for the parts at rest, with no barrier or resonance calculated, and a negative one means that the step gives out energy. Single points in PySCF, in a triple-zeta basis with diffuse functions (quadruple zeta for CCSD(T)), on ωB97X-D3(BJ) structures, with a shared spin–orbit shift and, unless the value is vertical, zero-point energy. A member may never have been made. Each ion has the lowest form that any start reached. Other isomers weren't searched for, and may lie lower. Thresholds of attachment aren't checked against measurements."], "members": [{"member": "e⁻ + InH2(OEt) → InH(OEt)⁻ + H (X = H)", "ωB97M-V": 1.11, "PBE0-D3(BJ)": 1.02, "r²SCAN-D4": 1.04, "B2GP-PLYP-D3(BJ)": 1.02, "CCSD(T)": 1.05}, {"member": "e⁻ + InCl2(OEt) → InCl(OEt)⁻ + Cl (X = Cl)", "ωB97M-V": 0.75, "PBE0-D3(BJ)": 0.76, "r²SCAN-D4": 0.78, "B2GP-PLYP-D3(BJ)": 0.65, "CCSD(T)": 0.69}], "agreement": {"margin": 0.05, "all methods": {"on_each_member's_sign": {"agree": 2, "disagree": 0}, "on_each_pair's_order": {"agree": 1, "disagree": 0}}, "PBE0-D3(BJ) against ωB97M-V": {"on_each_member's_sign": {"agree": 2, "disagree": 0}, "on_each_pair's_order": {"agree": 1, "disagree": 0}, "mean_difference": -0.04, "mean_absolute_difference_as_percent_of_the_mean_size": 5.4, "mean_absolute_difference_in_changes_between_members_as_percent_of_their_mean_size": 27.8}, "r²SCAN-D4 against ωB97M-V": {"on_each_member's_sign": {"agree": 2, "disagree": 0}, "on_each_pair's_order": {"agree": 1, "disagree": 0}, "mean_difference": -0.02, "mean_absolute_difference_as_percent_of_the_mean_size": 5.4, "mean_absolute_difference_in_changes_between_members_as_percent_of_their_mean_size": 27.8}, "B2GP-PLYP-D3(BJ) against ωB97M-V": {"on_each_member's_sign": {"agree": 2, "disagree": 0}, "on_each_pair's_order": {"agree": 1, "disagree": 0}, "mean_difference": -0.095, "mean_absolute_difference_as_percent_of_the_mean_size": 10.2, "mean_absolute_difference_in_changes_between_members_as_percent_of_their_mean_size": 2.8}, "CCSD(T) against ωB97M-V": {"on_each_member's_sign": {"agree": 2, "disagree": 0}, "on_each_pair's_order": {"agree": 1, "disagree": 0}, "mean_difference": -0.06, "mean_absolute_difference_as_percent_of_the_mean_size": 6.5, "mean_absolute_difference_in_changes_between_members_as_percent_of_their_mean_size": 0.0}}}]}